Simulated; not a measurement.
{"formula": "Y2O3", "space_group": "Ia-3", "property": "the gap and the moments in a hybrid functional", "method": {"name": "a hybrid functional, starting from the crystal as relaxed in r²SCAN", "program": "dft", "settings": {"hybrid": "B3LYP"}, "run_in": "B3LYP", "as_run": ["The DFT code calculated the crystal as relaxed in r²SCAN, with no atom moved, in B3LYP, which has 20% exact exchange at every range, with parameters fitted to molecules."], "in_general": "Bands and any moments are made self-consistent in the hybrid from the ground state's magnetic order, with atoms held and without spin–orbit coupling. The less a crystal screens, the more exact exchange it needs. In our tests against 125 nonmagnetic solids' measured gaps, HSE06 was mostly nearer where PBE0 gave under 5 eV, which averaged 0.5 too wide. PBE0 was nearer above. Beyond 6.5 eV both fell short. The DFT code gives the levels and the moments, and our own scripts find the band edges among them."}, "notes": ["The DFT code calculated the crystal as relaxed in r²SCAN, with no atom moved, in B3LYP, which has 20% exact exchange at every range, with parameters fitted to molecules."], "values": {"band_gap_by_B3LYP_in_eV": 6.08}, "structure": {"cell": {"a": 10.61}, "sites": [["Y", "8a", 0, 0, 0], ["Y", "24d", 0.2825, 0, 0.25], ["O", "48e", 0.0983, 0.1408, 0.6299]], "relaxed_in": "r²SCAN", "starting_structure": "a measured one from the Crystallography Open Database"}, "notes_on_the_results": {"notes": ["Band gap (B3LYP): 6.08 eV, indirect, from a point near k = (0.53, 0, 0) to Γ. The least direct gap is 6.11 eV, at Γ. r²SCAN's own gap is 4.67 eV, and its least direct gap is 4.70 eV. Here k is in the reciprocal axes of the conventional cell."]}, "run_times": {"this_calculation": ["B3LYP single point with band energies (40 atoms, 2×2×2 k-mesh, bands at 2 k-points): 2.3 min on 16 vCPUs (Intel Xeon)."]}}